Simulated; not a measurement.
{"formula": "Mg2Co3CrS8", "space_group": "R-3m", "property": "lattice thermal conductivity", "of": {"temperature_K": 600}, "method": {"name": "the phonons' Boltzmann equation with three-phonon, four-phonon and isotope scattering but none by spins, and wave-like tunnelling between branches, on forces from r²SCAN", "program": "The DFT code, phono3py 4.13 and FourPhonon 1.3, with our own scripts for the force constants", "known_error": "In our test of r²SCAN near 300 K on 44 crystals that are bonded in three dimensions, it lay typically 13% above single crystals' measured values and 50% above polycrystals', and one in ten was off by a factor of 2. None of those was a metal or a magnet, or held hydrogen."}, "notes": ["The crystal is taken as perfectly ordered, and any mixing of its elements on one kind of site, as in a solid solution, would usually lower the conductivity, and greatly if their masses differ widely.", "The conductivity is a mean over directions, for the perfect lattice as it is at 0 K, whether or not that survives to this temperature.", "The force constants were fitted to the forces in 46 randomly displaced supercells, with Born charges found by perturbation theory with PBEsol+U, on the crystal as relaxed in that, with a U of 3.32 eV on Co and 2.8 eV on Cr.", "The forces are those of the antiferromagnetic state that was calculated, at 0 K. Heat that the spins carry is left out, and so is their scattering of phonons. That scattering would lower the lattice's part, above all where the spins are disordered. In our test at 300 K, MnF₂, MnO and MnTe, and NiO and Fe₂O₃ with a U, came out at 0.7 to 1.4 times their measured conductivities, but Cr₂O₃ at 3.4 times.", "The strongest bonds set the cubic forces' share, which says little of a loosely held atom.", "The carriers' medians are weighted by the heat that each mode carries, and that of the free path needn't be the product of the other two. These medians follow whichever modes still carry the heat, so more scattering can raise them.", "Branches are counted from the lowest at each wavevector.", "The phonons' mesh has 729 wavevectors, and a listed mode's share of the heat is that of all its equivalent wavevectors together. The modes nearest Γ also stand for the longer waves that the mesh misses, so their shares, and those of the lowest frequencies, depend on the mesh.", "Tunnelling between branches is in the conductivity, and is left out of the shares of the heat and of the medians.", "An element's sites are numbered in the order in which the structure lists them.", "The heat capacity and the diffusivity too are the vibrations' alone.", "Wavevectors q are in the reciprocal axes of the conventional cell.", "The remaining notes are on the crystal's structure and ground state.", "r²SCAN can choose the wrong magnetic order, or give one to a crystal that really has none."], "caution": "The crystal's structure or ground state is in some doubt; see the notes after the results.", "structure": {"cell": {"a": 6.966, "c": 17.15}, "sites": [["Mg", "6c", 0, 0, 0.3749], ["Co", "9d", 0.5, 0, 0.5], ["Cr", "3a", 0, 0, 0], ["S", "6c", 0, 0, 0.2322], ["S", "18h", 0.1481, 0.8519, 0.0926]], "relaxed_in": "r²SCAN", "starting_structure": "a calculated one from the Materials Project"}, "values": {"conductivity_W_per_m_K": 9.2, "conductivity_by_axis_W_per_m_K": {"a": 9.1, "b": 9.1, "c": 9.4}, "isotopically_pure_conductivity_W_per_m_K": 9.2, "conductivity_in_100_nm_grains_W_per_m_K": 5.5, "frequency_below_which_heat_is_carried_in_100_nm_grains_cm-1": {"50%": 89, "90%": 236}, "percent_of_heat_by_the_lowest_three_branches_in_100_nm_grains": 68, "lattice_thermal_diffusivity_mm2_per_s": 4.0, "isochoric_heat_capacity_MJ_per_m3_K": 2.32, "heat_carriers": {"median_free_path_nm": 59, "median_speed_km_per_s": 3.5, "median_lifetime_ps": 13, "percent_of_heat_capacity_that_carries_half_the_heat": 0.85}, "frequency_below_which_heat_is_carried_cm-1": {"50%": 66, "90%": 186}, "percent_of_heat_by_frequency_cm-1": {"0 to 25": 8, "25 to 50": 25, "50 to 75": 23, "75 to 100": 19, "100 to 125": 7, "125 to 150": 4, "150 to 175": 4, "175 to 200": 2, "200 to 225": 2, "225 to 250": 2, "over 250": 5}, "percent_of_heat_by_branch": {"1": 22, "2": 32, "3": 26, "4": 1, "5": 3, "6": 3, "7 to 42": 13}, "modes_that_carry_the_most_heat": [{"branch": 3, "at": "q = (1/9, 0, 0)", "equivalent_wavevectors": 6, "frequency_cm-1": 41, "speed_km_per_s": 6.7, "lifetime_ps": 50, "percent_of_heat": 6.2}, {"branch": 2, "at": "q = (1/9, 0, 0)", "equivalent_wavevectors": 6, "frequency_cm-1": 22, "speed_km_per_s": 3.7, "lifetime_ps": 79, "percent_of_heat": 3.0}, {"branch": 3, "at": "q = (1/9, 0, 1/3)", "equivalent_wavevectors": 6, "frequency_cm-1": 58, "speed_km_per_s": 6.3, "lifetime_ps": 28, "percent_of_heat": 2.8}, {"branch": 3, "at": "q = (0, 0, 1/3)", "equivalent_wavevectors": 2, "frequency_cm-1": 44, "speed_km_per_s": 6.6, "lifetime_ps": 58, "percent_of_heat": 2.8}, {"branch": 3, "at": "q = (0, 1/9, 1/3)", "equivalent_wavevectors": 6, "frequency_cm-1": 54, "speed_km_per_s": 6.0, "lifetime_ps": 30, "percent_of_heat": 2.7}, {"branch": 1, "at": "q = (1/9, 0, 0)", "equivalent_wavevectors": 6, "frequency_cm-1": 19, "speed_km_per_s": 3.2, "lifetime_ps": 96, "percent_of_heat": 2.6}, {"branch": 2, "at": "q = (0, 1/9, 1/3)", "equivalent_wavevectors": 6, "frequency_cm-1": 34, "speed_km_per_s": 3.8, "lifetime_ps": 55, "percent_of_heat": 2.0}, {"branch": 3, "at": "q = (1/9, 1/9, 1/3)", "equivalent_wavevectors": 12, "frequency_cm-1": 79, "speed_km_per_s": 6.0, "lifetime_ps": 14, "percent_of_heat": 2.0}], "heat_capacity_weighted_anharmonic_linewidth_percent_of_frequency": 1.1, "cubic_forces_at_classical_thermal_displacements_percent_of_harmonic": 21, "four_phonon_percent_of_heat_carrying_phonons_scattering": 7, "tunnelling_percent_of_conductivity": 4}, "ground_state": {"method": "r²SCAN", "program": "dft", "energy_above_hull_meV_per_atom": 74, "magnetic_order": "antiferromagnetic"}, "notes_on_the_results": {"notes": ["The conductivity would be 9% higher without four-phonon scattering, and 1% lower in the relaxation-time approximation.", "Our own correction for the longest sound waves, which phono3py's mesh samples poorly, gives 12% of the conductivity.", "The grains' walls are taken to scatter every phonon. The conductivity in grains includes 0.32 W/(m K) of tunnelling, which was calculated again with the walls' scattering added to the modes' widths.", "Tunnelling isn't calculated again for the mean values without four-phonon scattering and with one isotope of each element, but is held at 0.32 W/(m K).", "By the fitted force constants, the lowest optical mode at Γ is 143 cm⁻¹, with 46% of its kinetic energy on S (33% on S2 and 13% on S1), 30% on Co and 23% on Cr; and the lowest mode of the waves that double the cell, at q = (1/2, 0, 1/2), is 70 cm⁻¹, moving the atoms mostly along c, with 51% of its kinetic energy on S (42% on S2), 28% on Co and 15% on Cr. A mode can be low because its atoms are heavy, so these shares needn't show which atom is held most loosely.", "A separate calculation of its harmonic spectrum, by frozen waves, found no imaginary mode at its own wavevectors.", "The remaining notes are on the crystal's structure and ground state.", "Without a U, the gap in r²SCAN of a compound with moments on an open d shell can be several times too narrow."]}, "run_times": {"this_property": ["Drawing of randomly displaced supercells: 2 s on 4 vCPUs (AMD EPYC).", "r²SCAN single point, 50 runs (spin-polarised): from 57 s (84 atoms, 6 k-points) to 7.1 min (112 atoms, 6 k-points) on 16 vCPUs, summing to 2.5 h.", "PBEsol+U single point (28 atoms, 25 k-points, spin-polarised): 23 s on 4 vCPUs (Intel Xeon).", "PBEsol+U single point (28 atoms, 108 k-points, spin-polarised): 10 s on 16 vCPUs (AMD EPYC).", "PBEsol+U relaxation (28 atoms, 25 k-points, spin-polarised, 5 steps): 8 s on 16 vCPUs (Intel Xeon).", "PBEsol+U single point with band energies, 2 runs (28 atoms, 108 k-points, spin-polarised): 21 s (bands at 24 k-points) and 58 s (bands at 36 k-points) on 16 vCPUs (Intel Xeon).", "PBEsol+U DFPT permittivity and Born charges with their ground state (28 atoms, 49 k-points, further k-points of its own for the field's response, spin-polarised): 3.9 min on 16 vCPUs (Intel Xeon).", "phono3py and FourPhonon, phonon Boltzmann transport with three-phonon scattering and randomly sampled four-phonon processes, after a fit of force constants to given forces (14 atoms, 729 three-phonon q-points): 5.9 min on 16 vCPUs (AMD EPYC).", "Together these used 43 vCPU-hours."]}}